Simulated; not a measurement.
{"material": "amorphous Ta₇₁Ti₂₃Ba₆ oxide", "nominal_atomic_percent": {"Ba": 1.82, "O": 69.65, "Ta": 21.55, "Ti": 6.98}, "how_its_cells_were_made": "The learned potential PET-MAD-S 1.6 cooled 6 melts of about 102 atoms (starting temperature 4300 to 4500 K) at 94 to 98 K/ps, with its pressure corrected to DFT's, to 45% of their starting temperature, and then to 300 K in a few ps. VASP, in r²SCAN+rVV10 without spin, then relaxed each glass's atoms and volume at 0 K. Springs kept the hot anions from pairing. So fast a quench leaves more disorder than a real glass has, and the composition may really crystallise or unmix.", "cell": "Number 1 of 6. One cell's values scatter about the glass's.", "atoms_in_the_cell": {"Ba": 2, "O": 71, "Ta": 22, "Ti": 7}, "structure": {"method": "A learned potential's quench, last relaxed in r²SCAN+rVV10 by our DFT code.", "cubic_cell_side_angstrom": 11.165, "positions_angstrom": {"Ba": [[9.48, 2.44, 6.65], [1.6, 8.79, 6.93]], "O": [[1.29, 1.41, 3.14], [3.89, 5.84, 2.37], [1.41, 9.85, 3.92], [6.04, 2.19, 9.32], [2.19, 8.12, 9.65], [3.05, 4.9, 4.95], [6.62, 1.08, 2.43], [7.4, 0.6, 7.74], [3.31, 3.08, 2.05], [8.04, 4.61, 5.8], [6.15, 6.06, 0.86], [9.87, 2.26, 9.65], [7.58, 9.78, 9.21], [2.27, 6.25, 6.98], [1.03, 3.35, 6.29], [3.25, 1.35, 8.56], [0.98, 6.62, 1.94], [5.67, 3.03, 6.75], [10.58, 5.48, 11.02], [10.74, 8.41, 9.92], [7.83, 3.6, 2.75], [4.26, 7.9, 6.49], [10.36, 4.91, 6.04], [3.34, 3.59, 7.3], [8.83, 5.91, 1.53], [0.45, 4.36, 8.82], [1.4, 10.8, 9.4], [10.85, 6.75, 7.42], [9.03, 4.81, 8.38], [7.9, 6.89, 9.97], [7.21, 6.54, 7.39], [4.97, 10.81, 9.55], [5.39, 5.1, 5.35], [9.88, 10.91, 8.14], [6.31, 4.7, 9.48], [5.55, 3.62, 1.2], [7.69, 2.1, 4.77], [10.08, 8.34, 3.13], [1.88, 4.37, 0.6], [3.05, 9.95, 11.06], [7.76, 0.58, 11.05], [1.05, 9.14, 1.31], [3.86, 0.6, 3.09], [7.28, 8.08, 2.5], [5.29, 2.94, 3.95], [8.68, 7.19, 5.18], [9.08, 0.03, 2.64], [1.45, 0.4, 6.05], [3.69, 10.3, 5.37], [8.72, 10.79, 5.48], [0.62, 1.71, 8.17], [4.94, 7.9, 3.97], [6.57, 9.33, 6.61], [5.24, 7.91, 9.41], [10.09, 5.64, 3.47], [4.53, 1.19, 0.43], [1.74, 7.22, 4.24], [8.32, 3.88, 11.01], [3.67, 6.29, 10.92], [3.22, 1.9, 5.32], [3.86, 3.64, 10.1], [10.64, 10.96, 11.06], [1.13, 4.29, 3.02], [6.32, 10.38, 4.25], [6.95, 5.77, 3.4], [8.69, 9.17, 0.4], [9.01, 8.37, 7.73], [4.73, 5.59, 7.95], [4.73, 8.39, 1.1], [10.79, 3.25, 1.32], [1.9, 1.51, 0.19]], "Ta": [[5.03, 3.63, 8.55], [4.95, 1.87, 2.17], [2.38, 0.33, 4.31], [2.1, 1.97, 7.07], [5.57, 7.25, 2.25], [6.91, 4.06, 4.47], [6.64, 0.45, 9.5], [9.89, 4.16, 9.86], [3.74, 4.6, 0.57], [7.72, 0.43, 3.91], [8.22, 10.08, 7.17], [9.06, 6.2, 6.79], [8.82, 8.43, 9.78], [3.29, 0.51, 10.3], [7.35, 4.58, 1.23], [8.66, 6.96, 3.3], [1.43, 2.63, 1.65], [0.76, 5.1, 7.15], [10.86, 5.18, 1.76], [1.09, 9.33, 10.58], [5.17, 9.21, 5.3], [0.75, 8.32, 2.97]], "Ti": [[4.04, 6.13, 6.35], [4.31, 3.41, 5.54], [6.31, 6.43, 8.89], [9.05, 10.87, 0.82], [2.35, 5.62, 3.45], [10.82, 0.69, 9.32], [3.93, 8.07, 10.55]]}}, "density": {"method": "The volume that VASP's r²SCAN+rVV10 gave after the learned potential's quench.", "known_error": "It was 4% from the measured density (root mean square) in 45 oxide glasses and dense films.", "g_per_cm3": 6.83}, "thermal_conductivity": {"method": "Calculated by the harmonic theory of Allen and Feldman, in r²SCAN+rVV10 without spin, by our plane-wave PAW DFT code. That relaxed the cell's atoms again at its volume, to 0.003 eV/Å, and found its force constants by perturbation theory, at 500 eV and Γ. They were interpolated to 4×4×4 wavevectors, with the long-ranged forces of the Born charges. A mode's diffusivity sums its couplings to the others by the heat flux, and we gave that sum's delta function a Gaussian's standard deviation of 1.1 meV, which is four spacings of the lower half of the modes. The modes have Bose–Einstein statistics, and the structure is frozen at every temperature. Anharmonicity, the long free paths of sound waves, any electrons' heat and a film's interfaces are left out.", "known_error": "It usually reads low, and it failed its check on films. For about 55 bulk oxide glasses at room temperature, it gave a median 0.8 of the measured value, and 0.65 to 1.1 for eight in ten. About a quarter of those were measured as diffusivities, which we multiplied by our own heat capacities. For 19 oxide and nitride films the median was 0.8 too, but that range was 0.5 to 1.6, and it predicted the changes between one laboratory's films no better than assuming none. In–Zn and In–Ga–Zn oxides read 0.45 to 0.75, and no oxide of Hf or Zr could be checked. Other temperatures are nearly unchecked, and the cold values can be much lower still, as Si₃N₄'s was at 100 K.", "at_300_k_w_per_m_k": 0.639, "along_x_y_and_z_at_300_k_w_per_m_k": [0.637, 0.65, 0.631], "by_temperature_w_per_m_k": {"100 K": 0.321, "150 K": 0.437, "200 K": 0.524, "250 K": 0.59, "300 K": 0.639, "400 K": 0.705, "500 K": 0.744, "600 K": 0.768}}, "dielectric_response": {"method": "Perturbation theory in r²SCAN+rVV10 by our DFT code, on a shifted 2×2×2 mesh, with the ions' part from the harmonic modes at Γ. One soft mode can dominate that part in a cell.", "known_error": "These weren't themselves checked against measurements. In 356 oxide cells both constants were a median 2% above those of a method in VASP, whose static constant erred by about 25% against measured oxides. That one was 1.6 to 1.8 times too high for five of nine films with much La or Zr, and only 0.4 to 0.6 of the four highest measured constants, those of Nb₂O₅, SrTa₂O₆, LaLuO₃ and a bismuth borate.", "electronic_dielectric_constant": 4.42, "static_dielectric_constant": 19.7, "mean_born_charges_e": {"Ba": 2.86, "O": -2.5, "Ta": 6.25, "Ti": 4.85}}, "run_times": ["r²SCAN+rVV10 relaxation, perturbation theory with a field and Allen–Feldman sums in our DFT code (102 atoms): 600 s on 16 vCPUs (AMD EPYC)."]}